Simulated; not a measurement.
{"formula": "CsNdNb2O7", "space_group": "Pmc2_1", "property": "spontaneous polarisation and its reversal", "method": {"name": "r²SCAN, by the Berry phase along a path from a relaxed non-polar structure, at 0 K", "program": "Our DFT code, with our own scripts for that structure, the path, the branch and the barrier", "known_error": "In our tests on 22 ferroelectric phases, the polarisation at 0 K was typically 28% from the one measured at finite temperature and usually too high, by half or more in all five with barriers under 5 meV per atom. At worst it was 6.6 times the measured one in SrBi₂Ta₂O₉ and 3.5 times in Sn₂P₂S₆, or 1.9 and 2.3 times other published values, which we took up only after seeing those misses. No measurement tests the barrier or the field."}, "notes": ["The polarisation is the change from the reference, a non-polar structure halfway to the reversed crystal, on the one branch that the Berry phase follows over 7 points of a path from there to the crystal, which are interpolated and not relaxed. It is the charge that this route carries, and one that moves other atoms, or turns whole molecules, can give another size or the opposite sign.", "The reference was relaxed with its symmetry held, and is given with its own axes, origin and order of sites.", "The reference is the top of the path. Another route could be easier.", "The ideal field comes from the path's steepest slope of the energy against the polarisation, with the whole crystal turning over at once. Real crystals switch at far lower fields, by moving the walls between domains, if they don't break down first.", "References were sought only in the crystal's primitive cell. An antipolar order that needs a larger cell wasn't tried, and could lie far lower, even below the crystal.", "The tests that give the known error had no compound of Nd.", "The remaining notes are on the crystal's structure and ground state.", "Nd is calculated as trivalent, with its 4f electrons held in the core, so their moment and levels are left out. Its PAW file is pslibrary's, regenerated with an added f projector that was set by agreement with VASP.", "The gap in r²SCAN is usually too narrow, but the 4f levels that are left out, above all Pr's and Tb's, can really lie inside a wide gap, and make the real one narrower still."], "caution": "Some of these results are doubtful; see the notes after them.", "values": {"spontaneous_polarisation_μC_per_cm2": 21.4, "switching_barrier_upper_bound_meV_per_atom": 12.5, "polar_well_depth_upper_bound_meV_per_atom": 12.5, "ideal_switching_field_upper_bound_MV_per_cm": 9.4, "its_components_along_the_axes_μC_per_cm2": {"c": 21.4}, "quanta_between_branches_μC_per_cm2": {"c": 26.0}, "shifts_along_the_polarisation_Å": {"Cs": 0.15, "Nd": 0.27, "Nb": 0.08, "O1": -0.07, "O2": 0.12, "O3": -0.27, "O4": 0.19}, "reference_band_gap_eV": 2.41, "reference_energy_above_the_crystal_meV_per_atom": 12.5, "reference_structure": {"space_group": "Pmma", "cell": {"a": 5.479, "b": 11.244, "c": 5.528}, "sites": [["Cs", "2e", 0.25, 0, 0.2388], ["Nd", "2f", 0.25, 0.5, 0.239], ["Nb", "4k", 0.25, 0.3011, 0.746], ["O", "2f", 0.25, 0.5, 0.8193], ["O", "4g", 0, 0.3154, 0], ["O", "4h", 0, 0.3591, 0.5], ["O", "4k", 0.25, 0.1456, 0.6973]]}}, "structure": {"cell": {"a": 11.315, "b": 5.441, "c": 5.48}, "sites": [["Cs", "2a", 0, 0.2378, 0], ["Nd", "2b", 0.5, 0.2502, 0.0234], ["Nb", "4c", 0.2985, 0.249, 0.4875], ["O", "2b", 0.5, 0.1774, 0.4601], ["O", "4c", 0.1445, 0.2993, 0.4954], ["O", "4c", 0.3098, 0.0531, 0.1742], ["O", "4c", 0.3556, 0.4674, 0.7571]], "relaxed_in": "r²SCAN", "starting_structure": "a measured one from the Crystallography Open Database"}, "ground_state": {"method": "r²SCAN", "program": "our DFT code", "energy_above_hull_meV_per_atom": 13, "magnetic_order_without_4f_moments": "none"}, "notes_on_the_results": {"notes": ["The shifts of the crystal's sites run from the reference to the crystal, and are measured from the mean of the O atoms. The largest shift in any direction is 0.40 Å, of O.", "The path has a gap at every point that was calculated.", "Another reference, in space group P4/mbm, lies 24.9 meV per atom above the crystal. Its unrelaxed path's barrier is 24.9 meV per atom. It gives the same polarisation.", "The search went on to far references, which take a large shear, or a shift of over 1.2 Å for some atom or 0.56 Å as a root mean square, but any that DFT was given couldn't be relaxed, or changed too far as it relaxed.", "Of three far references that were found, DFT was given only the nearest two."]}, "run_times": {"this_property": ["Our DFT code, r²SCAN relaxation, 6 runs (22 atoms): from 9 s (16 k-points, 2 steps) to 51 s (32 k-points, 23 steps) on 16 vCPUs (AMD EPYC), summing to 1.9 min.", "Our DFT code, r²SCAN relaxation (22 atoms, 24 k-points, 22 steps): 3.7 min on 4 vCPUs (Intel Xeon).", "Our DFT code, r²SCAN single point, 2 runs (22 atoms): 16 s (144 k-points) and 16 s (72 k-points) on 16 vCPUs (AMD EPYC).", "Our DFT code, r²SCAN single point (22 atoms, 128 k-points): 38 s on 4 vCPUs (Intel Xeon).", "Our DFT code, r²SCAN single point with band energies, 3 runs (22 atoms): from 10 s (24 k-points, bands at 33 k-points) to 14 s (24 k-points, bands at 71 k-points) on 16 vCPUs (AMD EPYC), summing to 34 s.", "Our DFT code, r²SCAN single point with band energies, 2 runs (22 atoms): 15 s (32 k-points, bands at 3 k-points) and 17 s (24 k-points, bands at 17 k-points) on 4 vCPUs (AMD EPYC).", "Our DFT code, r²SCAN single point with Berry-phase polarisation, 13 runs (22 atoms, 108 k-points): 27 to 58 s each on 4 vCPUs, summing to 9.6 min.", "The learned potential PET-OMat, screening of polarisation-switching paths (22 atoms, 3 paths): 30 s on 4 vCPUs (AMD EPYC).", "Together these used 1.8 vCPU-hours."]}}